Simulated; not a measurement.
{"material": "amorphous B₀.₈Al₀.₂O₁.₅ on monolayer WS₂", "family": "amorphous insulators on monolayer channels", "design": {"channel": "WS2", "host": "B", "guest": "Al", "share": 0.2, "nitrogen": 0}, "what": "one periodic stack of amorphous B₀.₈Al₀.₂O₁.₅ and monolayer WS₂, with two interfaces", "formula": "Al11W12B45H8O88S24", "method": "A stack is periodic, with one perfect trigonal prismatic sheet of 12 formula units between the two faces of a film of the insulator. The film was melted and quenched alone by the learned potential PET-MAD, with every mass set to 25 u, and four hydrogens on each face, which extra anions balance (two H₂O in an oxide). Restraints kept it within 21 Å, the anions apart, and each hydrogen on an anion near its face. That potential, with D3's dispersion, laid the sheet on the film and set the stack's height. Then r²SCAN+rVV10 relaxed its atoms for up to about eight steps at Γ, and r²SCAN at one other k-point lined up the sheet and the film's middle by the potentials at their atoms. The insulator's edges are medians over 6 cells of the glass alone, which PET-MAD quenched and r²SCAN relaxed. They are from PBE0 with 1/ε∞ of exact exchange, in one snapshot of PET-MAD's zero-point and 300 K vibrations. The sheet is cut from the 2H crystal, as r²SCAN+rVV10 relaxes that. Its edges are the free sheet's in HSE06, each moved as spin–orbit coupling moves r²SCAN's. The code is our DFT code, but for the crystal, the spin–orbit shifts and the glass's ε∞, which are VASP's.", "check_against_measurements": {"summary": "This method failed its check, against 20 barriers for holes by photoemission on MoS₂ and WS₂ of one or more layers. A change of insulator was 1.31 eV off (root mean square), where 0.5 was allowed and predicting no change gives 1.28. The values were 1.0 eV off, and the worst, one each of TiO₂ and ZnO, 2.5 eV. Three changes of channel on silica were 0.95 eV off, against 0.57. Six conduction edges by internal photoemission were from 0.4 eV too low to 1.4 eV too high. These figures are from before hydrogen was tethered to the anions in the melt. The channel's gap, which the barrier for electrons subtracts, is unchecked, as are the density, the permittivity and the bonds.", "properties": {}}, "caveats": ["The barriers rest on the dipoles of the film's faces, which the potential and the assumed amount of hydrogen set, and the standard errors leave that out. The potential feels no long-range field, and nothing keeps a film unpolarised. So a stack's barriers are for the film's middle, between faces whose own can differ by 2 eV. An insulator that is grown on a sheet may meet it quite differently, and its screening of the sheet's gap isn't included.", "A stack has a gap if r²SCAN gives it over 0.3 eV at its one k-point. The others are averaged in, and the mean is unsound if they are the majority.", "By our own rule, a cell is partly crystallised if its cations' strongest Bragg peak is over half a perfect crystal's. Glassy ones have 0.15 to 0.4 of it, and some lie between.", "The hybrid's gaps of these glasses can miss those of real films by about 2 eV either way. Silica's is 9.9 eV against a measured 8.9 (Afanas'ev and Stesmans, 2000).", "The quick quench leaves defects in some films, such as molecules of water, or silicon with under four anions."], "this_stack": {"electron_barrier_ev": 3.148, "hole_barrier_ev": 4.079, "r2scan_gap_at_one_k_point_ev": 2.468}, "mean_of_all_stacks": {"electron_barrier_ev": 3.099, "hole_barrier_ev": 4.127, "percent_with_a_gap": 100.0}, "partly_crystallised": false, "strongest_bragg_peak_of_the_cations": 0.137, "closest_pair_across_without_hydrogen": {"atoms": "S–O", "angstrom": 3.07}, "hydrogens_on_no_anion": 0, "quench_ps": 14.1, "structure_from_learned_potential": {"lattice_angstrom": [[10.97, 0.0, 0.0], [-5.485, 9.5, 0.0], [0.0, 0.0, 27.431]], "sites_fractional": [["W", 0.1511, 0.6544, 0.0546], ["S", 0.8185, 0.3225, 0.9981], ["S", 0.8176, 0.3199, 0.1122], ["W", 0.3176, 0.9877, 0.0541], ["S", 0.9829, 0.6524, 0.9985], ["S", 0.986, 0.656, 0.112], ["W", 0.151, 0.1545, 0.0546], ["S", 0.8178, 0.8198, 0.9977], ["S", 0.8185, 0.8218, 0.1115], ["W", 0.3178, 0.4875, 0.0547], ["S", 0.9851, 0.155, 0.9974], ["S", 0.9844, 0.154, 0.1118], ["W", 0.4841, 0.8207, 0.0541], ["S", 0.1512, 0.4877, 0.9978], ["S", 0.1519, 0.4887, 0.1117], ["W", 0.4844, 0.3212, 0.055], ["S", 0.1511, 0.9881, 0.9975], ["S", 0.1515, 0.988, 0.1112], ["W", 0.6514, 0.6543, 0.055], ["S", 0.3188, 0.3214, 0.9979], ["S", 0.3178, 0.3213, 0.1118], ["W", 0.8184, 0.9881, 0.0544], ["S", 0.4849, 0.6534, 0.9977], ["S", 0.4846, 0.6553, 0.1114], ["W", 0.6517, 0.1543, 0.0546], ["S", 0.3171, 0.8206, 0.9972], ["S", 0.3183, 0.8218, 0.111], ["W", 0.8181, 0.4873, 0.0558], ["S", 0.4852, 0.1557, 0.9976], ["S", 0.4839, 0.1537, 0.111], ["W", 0.985, 0.8213, 0.0545], ["S", 0.6523, 0.4873, 0.9994], ["S", 0.6508, 0.488, 0.1124], ["W", 0.9845, 0.3206, 0.0549], ["S", 0.6513, 0.9877, 0.9973], ["S", 0.6499, 0.9865, 0.111], ["Al", 0.4468, 0.8985, 0.6587], ["O", 0.5555, 0.1215, 0.2211], ["O", 0.7381, 0.9051, 0.368], ["O", 0.5161, 0.5919, 0.5284], ["O", 0.1585, 0.5667, 0.6014], ["B", 0.9749, 0.7629, 0.6237], ["B", 0.7281, 0.9989, 0.6773], ["O", 0.9802, 0.2734, 0.536], ["O", 0.3509, 0.2193, 0.7477], ["O", 0.8491, 0.6396, 0.4767], ["Al", 0.5429, 0.6685, 0.4672], ["O", 0.1554, 0.2752, 0.2932], ["B", 0.003, 0.4107, 0.2741], ["O", 0.0517, 0.6675, 0.7523], ["O", 0.528, 0.2358, 0.3402], ["B", 0.1519, 0.9881, 0.66], ["O", 0.7636, 0.5392, 0.9], ["O", 0.9728, 0.4885, 0.5426], ["B", 0.0464, 0.1177, 0.4026], ["O", 0.3465, 0.9364, 0.497], ["B", 0.6291, 0.8636, 0.3372], ["O", 0.516, 0.8176, 0.481], ["B", 0.1557, 0.9757, 0.8042], ["B", 0.7318, 0.6123, 0.7947], ["O", 0.1622, 0.1221, 0.2368], ["O", 0.9507, 0.6685, 0.3006], ["O", 0.6185, 0.0216, 0.6736], ["O", 0.52, 0.4414, 0.9036], ["O", 0.4035, 0.5603, 0.4293], ["O", 0.1026, 0.9088, 0.3218], ["O", 0.3502, 0.0071, 0.3158], ["O", 0.2037, 0.8746, 0.8239], ["O", 0.1389, 0.1851, 0.4386], ["O", 0.0906, 0.7961, 0.9013], ["O", 0.9701, 0.9764, 0.3964], ["B", 0.2177, 0.4295, 0.713], ["O", 0.293, 0.0672, 0.6768], ["B", 0.6866, 0.1627, 0.4956], ["B", 0.9156, 0.5404, 0.6679], ["Al", 0.3543, 0.8069, 0.463], ["O", 0.9785, 0.4944, 0.3898], ["O", 0.9202, 0.8134, 0.5916], ["O", 0.0736, 0.1324, 0.5584], ["O", 0.4705, 0.7383, 0.6716], ["B", 0.87, 0.1658, 0.2471], ["O", 0.8749, 0.087, 0.2862], ["O", 0.0297, 0.2592, 0.6201], ["B", 0.5906, 0.7574, 0.6488], ["B", 0.4208, 0.0434, 0.2127], ["O", 0.0239, 0.2018, 0.3704], ["B", 0.915, 0.3514, 0.5322], ["O", 0.4134, 0.3191, 0.5809], ["O", 0.2955, 0.5411, 0.8361], ["B", 0.3162, 0.4708, 0.7985], ["O", 0.3424, 0.8365, 0.7126], ["B", 0.3019, 0.2293, 0.7932], ["O", 0.6428, 0.8693, 0.2862], ["O", 0.0757, 0.0512, 0.658], ["B", 0.1137, 0.5058, 0.6457], ["B", 0.0916, 0.5943, 0.564], ["B", 0.2829, 0.5624, 0.4219], ["B", 0.6135, 0.9052, 0.5176], ["B", 0.7414, 0.5088, 0.4642], ["O", 0.767, 0.3104, 0.3578], ["O", 0.9326, 0.882, 0.4946], ["O", 0.1409, 0.2919, 0.718], ["O", 0.6375, 0.5677, 0.833], ["Al", 0.4222, 0.0679, 0.4513], ["B", 0.0239, 0.2241, 0.5735], ["O", 0.7237, 0.7012, 0.7621], ["B", 0.3979, 0.1495, 0.3211], ["Al", 0.4852, 0.41, 0.5278], ["Al", 0.2755, 0.8942, 0.559], ["O", 0.3935, 0.7449, 0.2157], ["O", 0.394, 0.9123, 0.6017], ["B", 0.0655, 0.663, 0.2852], ["Al", 0.0122, 0.9432, 0.5499], ["B", 0.2145, 0.1951, 0.278], ["O", 0.4013, 0.9255, 0.4094], ["O", 0.3188, 0.2719, 0.4973], ["O", 0.1965, 0.4874, 0.3818], ["O", 0.2045, 0.9711, 0.7527], ["O", 0.5747, 0.8011, 0.7666], ["B", 0.9114, 0.9263, 0.8312], ["B", 0.9702, 0.7917, 0.3211], ["O", 0.9848, 0.4666, 0.6659], ["O", 0.5984, 0.1559, 0.4602], ["O", 0.146, 0.7241, 0.5456], ["O", 0.5706, 0.6593, 0.6124], ["B", 0.2896, 0.0919, 0.7249], ["O", 0.0074, 0.9122, 0.8044], ["O", 0.3281, 0.3583, 0.8104], ["B", 0.6298, 0.2063, 0.3538], ["O", 0.2009, 0.0056, 0.5565], ["O", 0.6025, 0.0706, 0.3584], ["Al", 0.2585, 0.1869, 0.5585], ["B", 0.8346, 0.7577, 0.4759], ["O", 0.6417, 0.835, 0.5524], ["O", 0.1995, 0.7718, 0.2917], ["B", 0.1676, 0.788, 0.864], ["B", 0.9115, 0.5927, 0.7509], ["B", 0.6422, 0.5158, 0.8778], ["O", 0.7523, 0.0582, 0.2223], ["O", 0.499, 0.8275, 0.3558], ["B", 0.8565, 0.8941, 0.3681], ["O", 0.3221, 0.5177, 0.7495], ["O", 0.9384, 0.3056, 0.2405], ["Al", 0.2179, 0.8092, 0.7588], ["O", 0.786, 0.2934, 0.5101], ["O", 0.3062, 0.7237, 0.7886], ["B", 0.8298, 0.4191, 0.3908], ["B", 0.2641, 0.1995, 0.454], ["O", 0.8399, 0.5299, 0.709], ["O", 0.3247, 0.2107, 0.3055], ["O", 0.1016, 0.8491, 0.6484], ["B", 0.4967, 0.9431, 0.3739], ["O", 0.2152, 0.51, 0.6764], ["B", 0.7466, 0.985, 0.2658], ["O", 0.8531, 0.091, 0.6966], ["B", 0.2708, 0.652, 0.8309], ["O", 0.3267, 0.1396, 0.4292], ["B", 0.0733, 0.2712, 0.3291], ["O", 0.7161, 0.7438, 0.4527], ["O", 0.2924, 0.9824, 0.2104], ["O", 0.0275, 0.3775, 0.3222], ["Al", 0.021, 0.1693, 0.675], ["O", 0.9466, 0.9691, 0.8793], ["O", 0.6173, 0.4396, 0.4879], ["O", 0.6794, 0.0457, 0.5179], ["O", 0.7157, 0.8714, 0.6579], ["O", 0.8563, 0.7939, 0.338], ["O", 0.917, 0.6206, 0.6298], ["O", 0.8298, 0.5715, 0.7925], ["O", 0.7542, 0.4468, 0.4215], ["O", 0.045, 0.5433, 0.262], ["O", 0.2307, 0.1159, 0.8224], ["O", 0.24, 0.638, 0.4483], ["O", 0.2082, 0.6872, 0.8675], ["B", 0.2179, 0.8986, 0.309], ["O", 0.7814, 0.8949, 0.8146], ["B", 0.5765, 0.6946, 0.5657], ["B", 0.0688, 0.4625, 0.3694], ["Al", 0.4155, 0.7265, 0.7355], ["B", 0.6909, 0.8008, 0.7799], ["H", 0.3092, 0.7364, 0.2296], ["H", 0.2071, 0.0696, 0.2248], ["H", 0.6223, 0.0888, 0.2131], ["H", 0.4467, 0.7438, 0.2435], ["H", 0.439, 0.4243, 0.8844], ["H", 0.8733, 0.9757, 0.8962], ["H", 0.8457, 0.5874, 0.8796], ["H", 0.0607, 0.8652, 0.8972]]}, "structure_after_r2scan": {"lattice_angstrom": [[10.97, 0.0, 0.0], [-5.485, 9.5, 0.0], [0.0, 0.0, 27.431]], "sites_fractional": [["W", 0.1066, 0.6248, 0.0568], ["S", 0.7741, 0.293, 0.9997], ["S", 0.7732, 0.291, 0.1144], ["W", 0.2736, 0.9587, 0.0565], ["S", 0.9395, 0.6241, 0.0001], ["S", 0.941, 0.6256, 0.1145], ["W", 0.1075, 0.1254, 0.0568], ["S", 0.7739, 0.7914, 0.9998], ["S", 0.7744, 0.7926, 0.1143], ["W", 0.2738, 0.4584, 0.0568], ["S", 0.9407, 0.1256, 0.9997], ["S", 0.9411, 0.1253, 0.1141], ["W", 0.4404, 0.7917, 0.0564], ["S", 0.1069, 0.4583, 0.9997], ["S", 0.1073, 0.4586, 0.1141], ["W", 0.4404, 0.2923, 0.0569], ["S", 0.1068, 0.9586, 0.9996], ["S", 0.1077, 0.9589, 0.114], ["W", 0.6072, 0.6252, 0.0573], ["S", 0.2741, 0.2921, 0.9995], ["S", 0.2737, 0.292, 0.1141], ["W", 0.7742, 0.9588, 0.0568], ["S", 0.4409, 0.6247, 0.9996], ["S", 0.44, 0.6256, 0.1141], ["W", 0.6071, 0.1256, 0.0566], ["S", 0.2731, 0.7914, 0.9993], ["S", 0.2736, 0.7918, 0.1135], ["W", 0.7737, 0.4586, 0.0575], ["S", 0.4405, 0.126, 0.9993], ["S", 0.44, 0.125, 0.1136], ["W", 0.9409, 0.7918, 0.057], ["S", 0.6079, 0.459, 0.0004], ["S", 0.6066, 0.4584, 0.1146], ["W", 0.9403, 0.2919, 0.057], ["S", 0.6076, 0.9589, 0.9994], ["S", 0.607, 0.9587, 0.1134], ["Al", 0.4565, 0.9165, 0.6636], ["O", 0.518, 0.0913, 0.2255], ["O", 0.7347, 0.8987, 0.3661], ["O", 0.534, 0.6051, 0.5304], ["O", 0.1865, 0.6002, 0.5969], ["B", 0.9822, 0.7727, 0.6213], ["B", 0.7352, 0.0085, 0.6817], ["O", 0.0401, 0.3167, 0.5338], ["O", 0.3496, 0.2293, 0.7466], ["O", 0.8651, 0.658, 0.468], ["Al", 0.5556, 0.6904, 0.4707], ["O", 0.1678, 0.2729, 0.2861], ["B", 0.0172, 0.4094, 0.2787], ["O", 0.0603, 0.6764, 0.7532], ["O", 0.5501, 0.2443, 0.3296], ["B", 0.1565, 0.996, 0.6597], ["O", 0.7528, 0.4933, 0.9002], ["O", 0.0307, 0.5274, 0.528], ["B", 0.073, 0.1054, 0.4001], ["O", 0.3968, 0.9894, 0.5009], ["B", 0.625, 0.8659, 0.3366], ["O", 0.5255, 0.8348, 0.4879], ["B", 0.1533, 0.9874, 0.8045], ["B", 0.7358, 0.6073, 0.7963], ["O", 0.1695, 0.1095, 0.2322], ["O", 0.9618, 0.6753, 0.2995], ["O", 0.6276, 0.0348, 0.6797], ["O", 0.509, 0.3848, 0.8942], ["O", 0.4216, 0.5783, 0.4324], ["O", 0.1122, 0.9166, 0.3195], ["O", 0.3605, 0.011, 0.3199], ["O", 0.1938, 0.8829, 0.826], ["O", 0.1652, 0.1465, 0.437], ["O", 0.0421, 0.7711, 0.8952], ["O", 0.9666, 0.9714, 0.3941], ["B", 0.2247, 0.4386, 0.708], ["O", 0.2964, 0.0747, 0.6771], ["B", 0.7314, 0.1796, 0.4963], ["B", 0.9359, 0.559, 0.6644], ["Al", 0.353, 0.8207, 0.475], ["O", 0.9923, 0.4859, 0.3915], ["O", 0.9295, 0.8257, 0.5892], ["O", 0.0924, 0.1461, 0.5575], ["O", 0.4736, 0.7533, 0.6738], ["B", 0.8773, 0.1691, 0.2494], ["O", 0.8775, 0.0869, 0.2886], ["O", 0.0191, 0.2541, 0.618], ["B", 0.5929, 0.7684, 0.6516], ["B", 0.3919, 0.9725, 0.2212], ["O", 0.0794, 0.2069, 0.369], ["B", 0.9657, 0.3842, 0.5263], ["O", 0.4309, 0.3269, 0.5783], ["O", 0.2693, 0.5373, 0.8334], ["B", 0.3017, 0.4762, 0.7962], ["O", 0.3465, 0.8498, 0.7153], ["B", 0.2998, 0.2399, 0.7919], ["O", 0.6368, 0.8779, 0.2853], ["O", 0.0802, 0.0587, 0.657], ["B", 0.1421, 0.5315, 0.6408], ["B", 0.1467, 0.6233, 0.5527], ["B", 0.3044, 0.5843, 0.4215], ["B", 0.6333, 0.9206, 0.5218], ["B", 0.7594, 0.5221, 0.4606], ["O", 0.7819, 0.3154, 0.355], ["O", 0.9518, 0.8957, 0.4933], ["O", 0.1438, 0.3027, 0.7152], ["O", 0.6455, 0.557, 0.8353], ["Al", 0.4763, 0.0984, 0.4509], ["B", 0.044, 0.2388, 0.572], ["O", 0.7248, 0.6998, 0.766], ["B", 0.4145, 0.1547, 0.3153], ["Al", 0.5059, 0.4244, 0.5265], ["Al", 0.314, 0.9301, 0.5588], ["O", 0.414, 0.8381, 0.2184], ["O", 0.4106, 0.9353, 0.6063], ["B", 0.0786, 0.6648, 0.2913], ["Al", 0.0263, 0.9576, 0.5489], ["B", 0.2268, 0.1906, 0.2709], ["O", 0.4197, 0.9407, 0.4148], ["O", 0.3391, 0.2872, 0.4944], ["O", 0.218, 0.4962, 0.3831], ["O", 0.2063, 0.9814, 0.7533], ["O", 0.5745, 0.7978, 0.7678], ["B", 0.9084, 0.9275, 0.8324], ["B", 0.9795, 0.8012, 0.3164], ["O", 0.0191, 0.4991, 0.6635], ["O", 0.653, 0.1707, 0.4576], ["O", 0.232, 0.755, 0.5309], ["O", 0.5721, 0.6681, 0.6156], ["B", 0.2906, 0.1007, 0.7251], ["O", 0.006, 0.9297, 0.8018], ["O", 0.3233, 0.3694, 0.8074], ["B", 0.644, 0.2121, 0.3492], ["O", 0.2132, 0.0144, 0.5556], ["O", 0.6104, 0.077, 0.3597], ["Al", 0.2763, 0.1987, 0.5545], ["B", 0.8491, 0.7753, 0.4736], ["O", 0.6585, 0.8464, 0.5562], ["O", 0.2105, 0.7694, 0.3033], ["B", 0.1368, 0.7797, 0.8618], ["B", 0.9203, 0.5989, 0.7491], ["B", 0.6382, 0.4786, 0.8757], ["O", 0.7589, 0.0672, 0.2239], ["O", 0.4973, 0.8327, 0.3561], ["B", 0.8576, 0.8964, 0.3631], ["O", 0.3121, 0.5297, 0.7472], ["O", 0.948, 0.3094, 0.2442], ["Al", 0.2218, 0.8227, 0.7616], ["O", 0.8302, 0.3128, 0.511], ["O", 0.3136, 0.7426, 0.7922], ["B", 0.8441, 0.4185, 0.3898], ["B", 0.3041, 0.2111, 0.4508], ["O", 0.8579, 0.5449, 0.7049], ["O", 0.341, 0.2129, 0.2977], ["O", 0.1068, 0.8571, 0.6472], ["B", 0.5013, 0.95, 0.3763], ["O", 0.2366, 0.5091, 0.6657], ["B", 0.7489, 0.9917, 0.2666], ["O", 0.8615, 0.0969, 0.7008], ["B", 0.2528, 0.6536, 0.8302], ["O", 0.3971, 0.1867, 0.4273], ["B", 0.1035, 0.2721, 0.3268], ["O", 0.7276, 0.7651, 0.4557], ["O", 0.263, 0.9416, 0.2222], ["O", 0.0475, 0.3708, 0.3252], ["Al", 0.0229, 0.1747, 0.6741], ["O", 0.9442, 0.9571, 0.8813], ["O", 0.6423, 0.4555, 0.4885], ["O", 0.7149, 0.0624, 0.5216], ["O", 0.7192, 0.8812, 0.6603], ["O", 0.8635, 0.8068, 0.3296], ["O", 0.9271, 0.6304, 0.6249], ["O", 0.8336, 0.5677, 0.7894], ["O", 0.7697, 0.4509, 0.4199], ["O", 0.0618, 0.5441, 0.2702], ["O", 0.2303, 0.1284, 0.822], ["O", 0.2625, 0.6659, 0.4431], ["O", 0.1753, 0.6774, 0.864], ["B", 0.2282, 0.9023, 0.3117], ["O", 0.7758, 0.8924, 0.8181], ["B", 0.5893, 0.7053, 0.5688], ["B", 0.0872, 0.46, 0.3712], ["Al", 0.417, 0.738, 0.7385], ["B", 0.6896, 0.7976, 0.7829], ["H", 0.3217, 0.7556, 0.2119], ["H", 0.2087, 0.0455, 0.2239], ["H", 0.6002, 0.086, 0.2155], ["H", 0.4548, 0.8239, 0.2481], ["H", 0.4334, 0.3796, 0.8746], ["H", 0.8674, 0.95, 0.9004], ["H", 0.8424, 0.5642, 0.8874], ["H", 0.0181, 0.8457, 0.8938]]}, "definitions": "The barrier for holes is the channel's valence edge less the insulator's, and that for electrons is the insulator's conduction edge less the channel's. By our own rule, the glass's valence edge passes over one filled level for every 20 anions, which in oxides usually puts it 0.2 to 0.7 eV under the highest, and with nitrogen can put it further. Its conduction edge passes over up to as many empty levels that are spread over fewer than ten atoms.", "run_times": ["r²SCAN and HSE06 on the channel in our DFT code, 2 runs (3 to 12 atoms): 22 to 28 s each on 16 vCPUs (AMD EPYC, Intel Xeon).", "melt, quench and vibrations of the glass with PET-MAD, 6 runs (125 atoms): 2,141 to 2,921 s each on 4 vCPUs (AMD EPYC).", "r²SCAN relaxation of the glass in our DFT code, 6 runs (125 atoms): 354 to 1,582 s each on 16 vCPUs (AMD EPYC, Intel Xeon).", "levels of the glass in our DFT code, once with HSE06 and twice with dielectric-dependent PBE0, 6 runs (125 atoms): 179 to 398 s each on 16 vCPUs (AMD EPYC, Intel Xeon).", "melt and quench of the film with PET-MAD, 16 runs (152 atoms): 2,791 to 3,656 s each on 4 vCPUs (AMD EPYC).", "relaxation of the sheet on the film with PET-MAD and D3, 16 runs (188 atoms): 478 to 703 s each on 4 vCPUs (AMD EPYC).", "r²SCAN+rVV10 relaxation of the stack in our DFT code, 16 runs (188 atoms): 52 to 246 s each on 16 vCPUs (AMD EPYC, Intel Xeon)."]}